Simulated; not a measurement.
{"fragment": "C2", "formula": "C2", "face": "Rh(111)", "about": "Part of a network of reactions for the thermal atomic layer deposition of Rh on itself. The slab was cut from the crystal at rev-vdW-DF2's lattice (a = 3.811 Å), and is 6.6 Å thick, with its lowest 50% of atoms held. In rev-vdW-DF2's tests of this slab with Cl, CO and an adatom, a finer k-mesh than the energies' moved an energy of adsorption by up to 0.01 eV (0.6%), a wider cell (where the site was the same) by 0.04 eV (2.1%), and more held layers by 0.06 eV (3.0%), where the percentages are of those energies' mean size. The clean slab has no moment in rev-vdW-DF2, but r²SCAN+rVV10 has a magnetic state that is 3 meV an atom lower, which isn't used.", "method": "Plane-wave PAW DFT. rev-vdW-DF2 made the structures and vibrations, from starts that learned potentials proposed, and r²SCAN+rVV10, optB88-vdW and RPBE are single points on those structures. optB88-vdW is close kin to rev-vdW-DF2, so their agreement shows little, and RPBE has no dispersion, so it binds large fragments too weakly. A star marks what is adsorbed. Each fragment is alone in its cell on a clean face, where a film that grows is crowded and rough. Energies are electronic, with no zero-point energy unless they say so. The slab is Rh64, with its lowest 32 atoms held, in a cell of 1.01 nm² by 20 Å, with a dipole correction. Its k-mesh is 2×2 shifted for structures and 3×3 shifted for energies, which are extrapolated from a Gaussian smearing of 0.2 eV. Each energy had a search for lower electronic states. rev-vdW-DF2's also tested for a magnet, and the other methods have spin only where it found one. Free molecules and solids were relaxed in rev-vdW-DF2 too, in cells and meshes of their own, and each method has one cutoff for them and the slab. Atoms count as bonded within 1.22 times the sum of their covalent radii plus 0.1 Å, and hollows of different stacking aren't told apart. Wavenumbers are with the slab held still, so by the reduced mass the stretch of a bond to one of its atoms is too low, by up to about half where that atom is much the lighter.", "search": "The learned potential PET-MAD relaxed 40 starts, which were made by docking it at random sites. It then tried 16 changes to the lowest. Another learned potential relaxed 48 more starts. DFT relaxed 1 of the proposed structures.", "known_errors": ["Against 9 binding energies of H, O and small molecules on Ru, Rh and Ir, derived from measurements, the mean absolute error was 0.33 eV (29% of the mean size) in rev-vdW-DF2, 0.49 (43%) in r²SCAN+rVV10, 0.33 (29%) in optB88-vdW and 0.29 (25%) in RPBE. In rev-vdW-DF2, all of them were too strong. RPBE's error is mostly that of NH₃ and two alkanes, which it binds too weakly or not at all. In rev-vdW-DF2, 7 differences between them of over 0.2 eV (0.61 on average) were 25% off, and 100% had the right sign. So rev-vdW-DF2 missed our pass mark (0.2 eV and 25%, with differences under 50% off and 85% right in sign). Trends between faces are barely tested. No measured case had a halogen, a precursor or a large ligand, or was on Mo or a compound.", "No measured case had B, Si, P, a bare cluster or a C–C scission, and the error in an energy of formation grows with each atom.", "A random 75 early fragments were searched again, about three times as hard and from another seed. In rev-vdW-DF2 that found a state over 0.1 eV lower (3% of a mean formation energy) in 6 of them, by at most 0.8 eV. The larger ones among them had had about 50 to 65 starts on PET-MAD, where later ones have 112."], "formation_energy_eV": {"reaction": "2 CH4(g) → C2* + 4 H2(g)", "rev-vdW-DF2": 3.52, "r²SCAN+rVV10": 3.7, "optB88-vdW": 3.63, "RPBE": 4.17, "range": "0.65 eV, 17% of their mean size (0.18 eV without RPBE)", "signs": "agree"}, "formation_energy_per_atom_eV": {"rev-vdW-DF2": 1.76, "r²SCAN+rVV10": 1.85, "optB88-vdW": 1.81, "RPBE": 2.08}, "in_rev-vdW-DF2": {"bonded": "C to 3 Rh (×2)", "bonds_to_the_slab_Å": {"C1–Rh(s)": [1.99, 2.07, 2.07], "C2–Rh(s)": [1.98, 2.09, 2.1]}, "own_bonds_Å": {"C1–C2": 1.39}, "bader_charge_e": -0.68, "bader_charges_e": {"C1": -0.34, "C2": -0.34}, "work_function_eV": {"clean": 5.43, "with_it": 5.55}, "d_band_centre_of_the_bonded_atoms_when_clean_eV": -1.77, "largest_move_of_a_slab_atom_Å": 0.19, "wavenumbers_cm-1": "313 351 382 423 470 1205", "structure_Å": "C1 0.00 0.00 1.30; C2 -0.01 -1.38 1.33; Rh(s) -1.49 -0.67 0.03; Rh(s) 1.48 -0.69 0.02; Rh(s) -0.01 1.64 0.18; Rh(s) 0.00 -3.00 0.19"}, "run_times": ["a search for a fragment's poses with the learned potential PET-MAD (66 atoms): 65 s on 16 vCPUs (AMD EPYC).", "relaxations with a learned potential, and not DFT (66 atoms): 3 s on one shared H100.", "rev-vdW-DF2 relaxation of a slab, 2 runs (64 to 66 atoms): 27 to 29 s each on 16 vCPUs (AMD EPYC).", "rev-vdW-DF2 single point on a slab, with a search for lower electronic states, 3 runs (64 to 66 atoms): 15 to 267 s each on 16 vCPUs (AMD EPYC).", "r²SCAN+rVV10 single point on a slab, with a search for lower electronic states, 2 runs (64 to 66 atoms): 103 to 109 s each on 16 vCPUs (AMD EPYC).", "optB88-vdW single point on a slab, with a search for lower electronic states, 2 runs (64 to 66 atoms): 34 to 56 s each on 16 vCPUs (AMD EPYC).", "RPBE single point on a slab, with a search for lower electronic states, 2 runs (64 to 66 atoms): 28 to 37 s each on 16 vCPUs (AMD EPYC).", "rev-vdW-DF2 force constants of an adsorbate by finite differences in the DFT code (66 atoms): 118 s on 16 vCPUs (AMD EPYC)."]}